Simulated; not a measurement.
{"formula": "SrScNi10", "space_group": "Pmmm", "property": "magnetic moments under pressure", "method": {"name": "r²SCAN, from cells of slightly less and more volume with the shape and atoms relaxed, at 0 K", "program": "dft", "known_error": "In our tests of r²SCAN on three strongly magnetic metals, the net moment's fall with pressure was within 12% of the measured one in two of them, but three times too small in YFe₂, and in 29 crystals whose d ln m/d ln V was 1 or more, another meta-GGA found no magnetic order in half, and typically differed by a factor of two in the rest."}, "notes": ["The remaining notes are on the crystal's structure and ground state.", "r²SCAN can give a metal moments that are too large, or that the real one lacks, and can choose the wrong order."], "structure": {"cell": {"a": 3.913, "b": 4.843, "c": 8.435}, "sites": [["Sr", "1a", 0, 0, 0], ["Sc", "1g", 0, 0.5, 0.5], ["Ni", "1d", 0.5, 0, 0.5], ["Ni", "1f", 0.5, 0.5, 0], ["Ni", "2q", 0, 0, 0.3454], ["Ni", "2r", 0, 0.5, 0.1855], ["Ni", "4v", 0.5, 0.2562, 0.262]], "relaxed_in": "r²SCAN", "starting_structure": "a calculated one from the Alexandria database"}, "values": {"log_moment_slope_with_log_volume": 1.17, "hydrostatic_bulk_modulus_GPa": 144}, "ground_state": {"method": "r²SCAN", "program": "dft", "energy_above_hull_meV_per_atom": 32, "magnetic_order": "ferromagnetic"}, "notes_on_the_results": {"notes": ["With 2% less and more volume (steps of 0.02 in ln V), and the shape and atoms relaxed, in the same magnetic order, the pressure changes by +3.01 and −2.74 GPa, which is a bulk modulus of 144 GPa. Each 1% of volume changes a by 0.25%, b by 0.35% and c by 0.40%.", "The integral of the spin density's size, which is 0.54 μB per atom, changes by −2.36% when squeezed and by +2.30% when stretched, so d ln m/d ln V is 1.17. The net moment changes by −0.090 and +0.086 μB per formula unit."]}, "run_times": {"this_property": ["r²SCAN relaxation in a fixed cell, 6 runs (12 atoms, 550 k-points, spin-polarised): from 36 s (2 steps) to 2.7 min (4 steps) on 16 vCPUs, summing to 8.9 min."]}}